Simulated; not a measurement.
{"formula": "Mn2(CO3)3", "space_group": "P1", "property": "magnetic ground state among collinear orders", "method": {"name": "r²SCAN+U (U = 1.7 eV on Mn)", "program": "dft", "known_error": "On oxides and halides with a U in our tests, it told rightly whether a magnet has a net moment or is an antiferromagnet in 158 of 184, missed measured ordered moments by 0.3 μB on average, and gave an order to 10 of 11 that really have none. Its competing phases and elements may have used any of our builds. Put on one zero, their energies agreed within 0.13 meV per atom in nine of ten, but about one magnetic run in fifty ended in another state."}, "notes": ["The moments are spins alone, and a site's is that within a sphere whose radius is about 0.4 of its atom's shortest bond.", "A label such as Mn1 counts that element's sites, in the structure's order.", "In our tests on oxides, the gap in r²SCAN with a U missed measured ones by 0.5 eV on average, and was about as often too wide as too narrow.", "With a U, an order of the d orbitals can distort a crystal far more than it really does."], "caution": "Some of these results are doubtful; see the notes after them.", "values": {"magnetic_order": "antiferromagnetic", "kind_of_order_is_decided_in_this_method": true, "net_moment_μB_per_formula_unit": 0.0, "site_moments_μB": {"Mn1": [3.42, -3.42], "Mn4": [3.36, -3.36], "Mn3": [3.37, -3.37], "Mn2": [3.4, -3.4], "O2": [0.03, -0.03], "O13": [0.03, -0.03], "O15": [0.05, -0.05], "O14": [0.03, -0.03]}, "list_of_orders": [{"order": "the ground state's order (spins opposed in all of the Mn2–Mn3 pairs at 3.68 Å, all of the Mn3–Mn4 pairs at 3.71 Å, none of the Mn2–Mn4 pairs at 3.78 Å and all of the Mn1–Mn4 pairs at 4.02 Å)", "energy_meV_per_magnetic_atom": -2.5}, {"order": "spins opposed in all of the Mn2–Mn3 pairs at 3.68 Å, all of the Mn3–Mn4 pairs at 3.71 Å, all of the Mn2–Mn4 pairs at 3.78 Å and all of the Mn1–Mn4 pairs at 4.02 Å", "energy_meV_per_magnetic_atom": -1.8}, {"order": "spins opposed in none of the Mn2–Mn3 pairs at 3.68 Å, all of the Mn3–Mn4 pairs at 3.71 Å, all of the Mn2–Mn4 pairs at 3.78 Å and all of the Mn1–Mn4 pairs at 4.02 Å", "energy_meV_per_magnetic_atom": -0.8}, {"order": "parallel spins", "energy_meV_per_magnetic_atom": 0}]}, "structure": {"cell": {"a": 7.525, "b": 7.559, "c": 7.578, "alpha": 107.67, "beta": 105.69, "gamma": 106.74}, "sites": [["Mn", "1a", 0, 0, 0], ["Mn", "1a", 0.0671, 0.3939, 0.5435], ["Mn", "1a", 0.3858, 0.5154, 0.0641], ["Mn", "1a", 0.5212, 0.0539, 0.381], ["C", "1a", 0.1697, 0.7571, 0.9546], ["C", "1a", 0.3174, 0.6796, 0.4288], ["C", "1a", 0.4305, 0.3197, 0.6812], ["C", "1a", 0.6784, 0.4182, 0.3228], ["C", "1a", 0.7701, 0.9373, 0.1558], ["C", "1a", 0.9338, 0.1368, 0.7487], ["O", "1a", 0.0515, 0.7904, 0.8247], ["O", "1a", 0.1127, 0.2084, 0.8951], ["O", "1a", 0.2096, 0.5993, 0.893], ["O", "1a", 0.2367, 0.8795, 0.1389], ["O", "1a", 0.2548, 0.2682, 0.5489], ["O", "1a", 0.257, 0.6319, 0.5565], ["O", "1a", 0.2643, 0.5392, 0.2539], ["O", "1a", 0.4268, 0.8648, 0.4865], ["O", "1a", 0.4892, 0.4264, 0.8682], ["O", "1a", 0.5427, 0.237, 0.2569], ["O", "1a", 0.5576, 0.2624, 0.6257], ["O", "1a", 0.6223, 0.8861, 0.206], ["O", "1a", 0.6282, 0.543, 0.2613], ["O", "1a", 0.7949, 0.0005, 0.7518], ["O", "1a", 0.8081, 0.8028, 0.0397], ["O", "1a", 0.8581, 0.48, 0.4446], ["O", "1a", 0.8927, 0.1227, 0.2063], ["O", "1a", 0.8987, 0.1986, 0.6071]], "relaxed_in": "r²SCAN+U (U = 1.7 eV on Mn)", "starting_structure": "a calculated one from the Alexandria database"}, "ground_state": {"method": "r²SCAN+U", "program": "dft", "energy_above_hull_meV_per_atom": 70}, "notes_on_the_results": {"notes": ["By their coarse meshes of k-points, the list's energies can be several meV off.", "The crystal's relaxation began in space group R3 with 28 atoms in the primitive cell, and didn't keep that symmetry.", "Spins are opposed in all of the Mn2–Mn3 pairs at 3.68 Å and in all of the Mn3–Mn4 pairs at 3.71 Å.", "This is the lowest state found from 35 collinear starts. The list's distances and energies, per Mn, are from rougher runs with fewer k-points, on the structure relaxed from parallel spins. With the full k-points, and relaxed only where that promised a gain, this state lies 2.5 meV per Mn below parallel spins. Relaxing this order promised next to no gain, so its structure is the one to which the parallel start relaxed. The list leaves out further states, from −0.6 up.", "The electrons with a U may settle in several states, and this is the lowest that a search found in this cell. The orbitals with a U have less symmetry than the starting structure, and the atoms were free to follow."]}}